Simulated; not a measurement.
{"formula": "K2Al2O3F2", "space_group": "C2/m", "property": "electric field gradients and quadrupole couplings", "method": {"name": "r²SCAN", "program": "dft", "known_error": "In our tests on 74 crystals, 83 quadrupole couplings of various elements lay typically 10% from the measured ones, and within 25% four times in five, though small ones can be far off."}, "notes": ["The gradients are for atoms at rest. Vzz is the tensor's principal value of largest size. A coupling is the size of eQVzz/h, for the isotope's tabulated quadrupole moment Q (Stone, IAEA, INDC(NDS)-0833, 2021). A site's number counts its element's sites in the structure's order.", "The remaining notes are on the crystal's structure and ground state.", "The gap in r²SCAN is typically 20 to 30% too narrow, by our tests."], "structure": {"cell": {"a": 11.251, "b": 8.147, "c": 6.087, "beta": 91.72}, "sites": [["K", "4i", 0.1002, 0, 0.7421], ["K", "4i", 0.3387, 0, 0.3311], ["Al", "8j", 0.1257, 0.2982, 0.1468], ["O", "4e", 0.25, 0.25, 0], ["O", "4g", 0, 0.2363, 0], ["O", "4i", 0.3762, 0, 0.7646], ["F", "8j", 0.1318, 0.1834, 0.388]], "relaxed_in": "r²SCAN", "starting_structure": "a calculated one from the Materials Project"}, "values": {"sites": {"K1": {"Vzz_1e21_V_per_m2": 1.98, "asymmetry": 0.1, "isotope": "39K", "quadrupole_coupling_size_MHz": 2.88, "highest_NQR_line_MHz": 1.44}, "K2": {"Vzz_1e21_V_per_m2": -1.62, "asymmetry": 0.03, "isotope": "39K", "quadrupole_coupling_size_MHz": 2.36, "highest_NQR_line_MHz": 1.18}, "Al": {"Vzz_1e21_V_per_m2": 2.58, "asymmetry": 0.19, "Vzz_axis": "towards a neighbouring F", "isotope": "27Al", "quadrupole_coupling_size_MHz": 9.13, "highest_NQR_line_MHz": 2.72}, "O1": {"Vzz_1e21_V_per_m2": 3.59, "asymmetry": 0.37, "isotope": "17O", "quadrupole_coupling_size_MHz": 2.23, "highest_NQR_line_MHz": 0.65}, "O2": {"Vzz_1e21_V_per_m2": 3.29, "asymmetry": 0.22, "isotope": "17O", "quadrupole_coupling_size_MHz": 2.04, "highest_NQR_line_MHz": 0.605}, "O3": {"Vzz_1e21_V_per_m2": 3.06, "asymmetry": 0.17, "isotope": "17O", "quadrupole_coupling_size_MHz": 1.9, "highest_NQR_line_MHz": 0.565}, "F": {"Vzz_1e21_V_per_m2": 5.17, "asymmetry": 0.06}}}, "ground_state": {"method": "r²SCAN", "program": "dft", "energy_above_hull_meV_per_atom": 23, "magnetic_order": "none"}, "notes_on_the_results": {"notes": ["By Löwdin's projections, Al's p orbital along the axis of Vzz holds 0.39 electrons, and the two across it 0.43 each on average. These counts move charge from anions to cations, so they compare only between sites with like neighbours, and to about 0.03 electron. In our tests an imbalance of under 0.2 electron followed the gradient poorly."]}, "run_times": {"this_property": ["r²SCAN single point with electric field gradients (18 atoms, 144 k-points): 6 s on 16 vCPUs (AMD EPYC).", "r²SCAN single point (18 atoms, 144 k-points): 8 s on 16 vCPUs (AMD EPYC).", "Together these used 3.7 vCPU-minutes."]}}